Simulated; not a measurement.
{"formula": "Sr3ZnPtO6", "space_group": "R-3c", "property": "pair of antisites", "of": {"defect": "Sr and Zn on each other's sites", "charge": 0}, "method": {"name": "r²SCAN supercell, relaxed in a fixed cell", "program": "dft", "known_error": "It wasn't checked against measurement; in our tests larger cells changed it by up to 0.52 eV, and may change it by more where the two atoms aren't neighbours or leave their sites."}, "notes": ["Two nearby atoms of unlike elements, from among Pt, Sr and Zn, were exchanged in a supercell of 88 atoms that repeats every 11.2 Å, and all atoms were relaxed in the fixed cell.", "Only the neutral defect was calculated, though in a crystal with a gap a charged one may cost less.", "The values leave out spin–orbit coupling.", "The remaining notes are on the crystal's structure and ground state.", "In our tests on compounds of Rh, Ir, Pd, Pt or Au with oxygen or a halogen, the gap in r²SCAN was typically 30 to 50% narrower than HSE06's, which may itself be too wide."], "values": {"energy_to_exchange_two_nearby_atoms_eV": 2.26}, "structure": {"cell": {"a": 9.602, "c": 11.245}, "sites": [["Sr", "18e", 0.3644, 0, 0.25], ["Zn", "6a", 0, 0, 0.25], ["Pt", "6b", 0, 0, 0], ["O", "36f", 0.0202, 0.1727, 0.3861]], "relaxed_in": "r²SCAN", "starting_structure": "a measured one from the Crystallography Open Database"}, "ground_state": {"method": "r²SCAN", "program": "dft", "energy_above_hull_meV_per_atom": 0, "magnetic_order": "none"}, "notes_on_the_results": {"notes": ["The cheapest pair is Sr–Zn (3.50 Å), whose exchange takes 2.26 eV.", "The mean distance to the atoms that were nearest to each site goes from 2.62 to 2.69 Å with Zn on Sr's site (8 O, which end at 1.92 to 3.41 Å) and from 2.19 to 2.41 Å with Sr on Zn's site (6 O). Those atoms are each site's nearest before the swap, and needn't be so afterwards. The distances that shorten by 0.4 Å or more, to under 3.6 Å, are 1 Sr–Zn from 3.78 to 3.15 Å, 2 O–Zn from 2.66 to 1.93 Å, 1 Sr–Zn from 4.00 to 3.54 Å, 1 O–Zn from 2.71 to 2.30 Å, 1 Zn–Zn from 3.59 to 3.00 Å, 1 O–Zn from 4.14 to 3.42 Å and 1 more, which may include new bonds. One Zn atom moves by 0.8 Å.", "The crystal's gap in r²SCAN is 3.09 eV, and the swap leaves 2.0 empty states in it, about 2.8 eV above the valence band.", "One Sr lies 6.4 Å away, about as far as the supercell reaches, yet its bond to one O, which is 4.6 Å from the defect, goes from 2.67 to 2.44 Å. So the distortion may be that of the defect and its copies together, and a lone one's may differ. A learned potential (PET-OMat) gave DFT its first guesses. It also pushed the atoms around this pair to look for other minima, and the lowest that it reached in that way led DFT to the form that counts. Also relaxed: Sr–Zn (3.59 Å), 0.08 eV higher; Pt–Zn (2.81 Å) from its first guess, 0.10 eV higher; Sr–Zn (3.50 Å) from its first guess, 0.26 eV higher; Pt–Zn (2.81 Å) from a pushed guess, 0.57 eV higher. A further pair was relaxed only with that potential, which puts Pt–Sr (3.20 Å) higher, though it can misrank them."]}, "run_times": {"this_property": ["The learned potential PET-OMat, relaxations of a supercell with an antisite pair (88 atoms, 4 defect positions): 67 s on 16 vCPUs (Intel Xeon).", "r²SCAN relaxation in a fixed cell, 7 runs (88 atoms, 4 k-points): from 22 s (5 steps) to 81 s (spin-polarised, 9 steps) on 16 vCPUs (AMD EPYC), summing to 4.1 min.", "r²SCAN single point, 14 runs (88 atoms): from 23 s (4 k-points, spin-polarised) to 1.8 min (3×3×3 k-mesh) on 16 vCPUs (AMD EPYC), summing to 9.6 min.", "r²SCAN single point, 2 runs (22 atoms): 8 s (16 k-points) and 13 s (108 k-points) on 4 vCPUs (AMD EPYC).", "Together these used 4.0 vCPU-hours.", "Its runs, timed or not, include those on the perfect crystal."]}}